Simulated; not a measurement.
{"step": "RuO4* → RuO3* + O*", "covered_by": "O*, 18 in the cell, or 16.7 a nm²", "face": "RuAl(100)", "about": "Part of a network of reactions for the thermal atomic layer deposition of RuAl on itself. The slab was cut from the crystal at rev-vdW-DF2's lattice (a = 2.993 Å), and is 8.8 Å thick, with its lowest 57% of atoms held and Al outermost. In rev-vdW-DF2 it had the lowest surface energy of 8 endings of 5 low-index faces that aren't polar, each in its smallest cell, at chemical potentials midway between those of the film's equilibria with its two neighbouring solids. In rev-vdW-DF2's tests of this slab with Cl, CO and an adatom, a finer k-mesh than the energies' moved an energy of adsorption by up to 0.02 eV (0.9%), a wider cell (where the site was the same) by 0.02 eV (0.9%), and more held layers by 0.02 eV (1.2%), where the percentages are of those energies' mean size.", "method": "Plane-wave PAW DFT in our DFT code. rev-vdW-DF2 made the structures and vibrations, from starts that learned potentials proposed, and r²SCAN+rVV10, optB88-vdW and RPBE are single points on those structures. optB88-vdW is close kin to rev-vdW-DF2, so their agreement shows little. RPBE has no dispersion, so it binds large fragments too weakly, to the slab and to each other. A star marks what is adsorbed. Energies are electronic, with no zero-point energy unless they say so. PET-MAD ran with D3 dispersion. The slab is Al48Ru36, with its lowest 48 atoms held, in a cell of 1.07 nm² by 27.5 Å, with a dipole correction. Its k-mesh is 2×2 shifted for structures and 3×3 for energies, which are extrapolated from a Gaussian smearing of 0.2 eV. Each energy had a search for lower electronic states. rev-vdW-DF2's also tested for a magnet, and the other methods have spin only where it found one. In a bond or a structure the slab's atoms are marked (s) and the layer's (l), and z is from the slab's highest atom under the layer alone. Atoms count as bonded within 1.22 times the sum of their covalent radii plus 0.1 Å, and hollows of different stacking aren't told apart. Wavenumbers are with the slab held still, so by the reduced mass the stretch of a bond to one of its atoms is too low, by up to about half where that atom is much the lighter. The layer is held still too, so the stretch of a heavy atom's bond to one of its light atoms can be several times too low. The layer's copies are spectators, and whatever the equation names is added to them. Every structure has that same count, which stay whole on the slab but are arranged anew, and its energy is taken against the layer alone, as its own search arranged it, which needn't be the lowest way. What is added can squeeze the spectators into the rest of a small cell, which can cost more than on a wide face at this coverage. Only a metal atom that is added, bare or in a complex, may bond to spectators, and not if one of its ligands is their like. Any other bond to one counts as another species, and so as another step. Whether such a layer would form, or last at a process's temperature, isn't tested here. Each reactant and product is at its lowest found, in a cell of its own with the whole layer. But RuO4* was sought by landing the free molecule, so a lower form may lie behind a barrier. A path may pass through such a form, and the values still count from the given one.", "the_layer_alone_in_rev-vdW-DF2": {"copies_by_their_bonds": {"O to 2 Al and 2 Ru": 6, "O to 2 Al": 6, "O to 3 Al and 1 Ru": 6}, "copies_under_a_slab_atom": 6, "it_rebuilds_the_face": "It moves atoms of the slab by up to about 1.1 Å."}, "search": "The learned potential PET-MAD began 18 scans and 40 guesses with the bonds half made, tried tops in 112 further arrangements of the spectators, and refined the lowest. DFT tried 2 of its lowest paths, and a lower one may exist. Moves between sites, of the spectators too, are taken to be faster than the step.", "known_errors": ["Against 15 barriers of small molecules on Ru, Rh, Ir and NiAl, derived from measurements (three are those of functionals that match molecular beams, one of them RPBE), the mean absolute error was 0.41 eV (46% of the mean size) in rev-vdW-DF2, 0.50 (55%) in r²SCAN+rVV10, 0.35 (39%) in optB88-vdW and 0.16 (18%) in RPBE. On average rev-vdW-DF2 put the 7 from the gas 0.56 eV (77%) too low, the 5 splittings on the surface 0.29 eV (31%) too low and the 3 recombinations 0.28 eV (22%) too high. In rev-vdW-DF2, 29 differences between them of over 0.2 eV (0.87 on average) were 58% off, and 86% had the right sign. So rev-vdW-DF2 missed our pass mark (0.2 eV and 25%, with differences under 50% off and 85% right in sign). RPBE met it. Trends between faces are barely tested. No measured case had a halogen, a precursor or a large ligand, or was on Mo or a silicide.", "In all 26 whole reactions that were checked against tabulated enthalpies (of metal halides, carbonyls and RuO₄), all four methods put the way from the gaseous precursor to the film too far uphill, by a mean 1.6 to 1.9 eV a molecule (47% to 57% of the mean size). Their spread doesn't show this error, and how it's shared among the steps is unknown.", "That check is of clean faces. Among spectators only two values were checked, water's binding among O on Ru and CO's barrier to burning among O on Rh (with 0.44 of a layer, against the measured 0.5), and the mean absolute error was 0.18 eV (20% of the mean size) in rev-vdW-DF2, 0.33 (37%) in r²SCAN+rVV10, 0.18 (21%) in optB88-vdW and 0.27 (30%) in RPBE. These are too few for a pass.", "A lower arrangement may exist. A fragment that is no step's reactant has seldom had such a start.", "Of 161 random states and tops on covered faces, a search twice as long from another seed found one lower by over 0.1 eV for 29 (18%), by 1.12 eV at most, and only a higher one for 25. It found one for 1 of the 2 that had none.", "In 14 random cases with no spin in the narrower cells, VASP's r²SCAN+rVV10 gave the saddles' heights over their two ends within 0.008 eV of this program's on average (1.0% of their mean size), and 0.04 eV at worst."], "outcome": "The top is a saddle that was converged on DFT's forces, with a negative curvature along its mode. DFT relaxations from its two sides gave the structures before and after it. Those could stop at 0.05 eV/Å, so either may be a shelf and no true minimum.", "top_above_the_free_molecule_eV": {"covered": {"rev-vdW-DF2": -3.62, "r²SCAN+rVV10": -4.46, "optB88-vdW": -3.96, "RPBE": -2.0, "range": "2.46 eV, 70% of their mean size (0.84 eV without RPBE)", "signs": "agree"}, "clean": {"rev-vdW-DF2": -7.13, "r²SCAN+rVV10": -7.52, "optB88-vdW": -7.58, "RPBE": -5.51}}, "top_above_the_products_eV": {"clean": {"rev-vdW-DF2": 0.9, "r²SCAN+rVV10": 0.82, "optB88-vdW": 0.84, "RPBE": 1.09}}, "rise_of_the_top_from_the_clean_face_eV": {"rev-vdW-DF2": 3.51, "r²SCAN+rVV10": 3.06, "optB88-vdW": 3.63, "RPBE": 3.52, "range": "0.57 eV, 17% of their mean size (0.57 eV without RPBE)", "signs": "agree"}, "rates": {"about": "By transition-state theory, at kT/h over the highest in free energy of the top and the two sides, with no tunnelling, diffusion or count of equivalent paths. Where two fragments meet, a constant is per site, and is to be multiplied by both coverages. The adsorbate's atoms vibrate harmonically on a rigid slab, with imaginary modes and those under 50 cm⁻¹ raised to that, which understates the entropy of what is loosely bound. They leave out the layer's own vibrations and the entropy of its arrangements. The reactants apart have no energy here, so no rise to them is counted.", "°C": [200, 300, 400]}, "in_rev-vdW-DF2": {"apart": {"RuO3*": "Ru to 4 Al; O to 2 Al; O to 1 Al", "O*": "O to 2 Al"}, "along_the_path": {"before": {"eV_against_the_top_on_the_structures_mesh": -0.37, "parting_Ru1–O5_Å": 1.99, "bonded": "O to 2 Al (×2)"}, "top": {"eV_against_the_top_on_the_structures_mesh": 0.0, "parting_Ru1–O5_Å": 2.51, "bonded": "O to 2 Al (×2)"}, "after": {"eV_against_the_top_on_the_structures_mesh": -0.31, "parting_Ru1–O5_Å": 3.62, "bonded": "O to 2 Al; O to 3 Al and 1 Ru"}}, "at_the_top": {"bonds_to_the_slab_Å": {"O2–Al(s)": [1.81, 1.86], "O5–Al(s)": [1.74, 1.79]}, "own_bonds_Å": {"Ru1–O2": 2.01, "Ru1–O3": 1.67, "Ru1–O4": 1.68}, "bader_charge_e": -2.41, "bader_charges_e": {"Ru1": 1.68, "O2": -1.42, "O3": -0.57, "O4": -0.59, "O5": -1.52}, "work_function_eV": {"the_layer_alone": 5.64, "with_it": 6.26}, "moment_of_the_cell_μB": 0.8, "wavenumbers_cm-1": "126i 48 73 82 121 147 181 293 313 413 527 643 710 919 965", "to_the_nearest_spectators_Å": ["O2–O(l) 2.44", "O5–O(l) 2.60", "O5–O(l) 2.71"], "structure_Å": "Ru1 0.00 0.00 2.67; O2 1.33 1.00 1.53; O3 -0.71 1.15 3.65; O4 0.19 -1.63 3.01; O5 -0.47 -0.83 0.34; Al(s) 0.93 2.45 0.44; Al(s) 2.84 0.36 0.75; Al(s) -1.49 0.47 -0.20; Al(s) 1.05 -1.40 -0.40; O(l) 2.79 2.18 -0.02; O(l) -1.29 -3.25 0.86; O(l) -0.16 1.59 -0.83"}}, "notes": ["RuO4* has no energy on this layer, as no calculation of it there had given one.", "The two faces' tops are bound in unlike ways, so their difference includes a change of path."], "doubts": ["Some of these results are doubtful; see the notes after them."], "notes_on_the_results": {"doubts": ["RuO3*, with the layer, moves an atom of the slab by about 1.77 Å, so it doesn't simply lie on the face as that was cut.", "In rev-vdW-DF2 1 of 3 starts of RuO3* didn't stay as they were. The lowest of those moved an atom of the surface by 2.4 Å, 0.07 eV below the given state, which may be short-lived.", "O*, with the layer, moves an atom of the slab by about 1.69 Å, so it doesn't simply lie on the face as that was cut.", "The top, with the layer, moves an atom of the slab by about 1.78 Å, so it doesn't simply lie on the face as that was cut.", "The top has a moment in r²SCAN+rVV10 that differs from rev-vdW-DF2's by over 2 μB, so that energy may include the slab's own magnetism."]}, "run_times": ["a search for a fragment's layers with the learned potential PET-MAD (109 atoms): 3,048 s on 16 vCPUs (AMD EPYC).", "anneals by molecular dynamics, and relaxations with a learned potential, and not DFT (102 atoms): 70 s on one shared H100.", "relaxations with a learned potential, and not DFT (102 atoms): 1 s on one shared H100.", "rev-vdW-DF2 relaxation of a slab in our DFT code, 2 runs (102 atoms): 47 to 266 s each on 16 vCPUs (AMD EPYC).", "rev-vdW-DF2 single point on a slab in our DFT code, with a search for lower electronic states, 5 runs (102 atoms): 20 to 845 s each on 16 vCPUs (AMD EPYC, Intel Xeon).", "a search for a fragment's poses with the learned potential PET-MAD (89 atoms): 715 s on 16 vCPUs (AMD EPYC).", "a search for a step's saddles with the learned potential PET-MAD, 2 runs (89 to 107 atoms): 744 to 1,391 s each on 16 vCPUs (AMD EPYC, Intel Xeon).", "a search for a fragment's poses among spectators with the learned potential PET-MAD (107 atoms): 628 s on 16 vCPUs (AMD EPYC).", "rev-vdW-DF2 search for a saddle and its ends in our DFT code, with the learned potential PET-MAD choosing the steps (107 atoms): 4,590 s on 16 vCPUs (AMD EPYC).", "r²SCAN+rVV10 single point on a slab in our DFT code, with a search for lower electronic states, 2 runs (102 atoms): 321 to 337 s each on 16 vCPUs (Intel Xeon).", "optB88-vdW single point on a slab in our DFT code, with a search for lower electronic states, 2 runs (102 atoms): 43 to 75 s each on 16 vCPUs (AMD EPYC, Intel Xeon).", "RPBE single point on a slab in our DFT code, with a search for lower electronic states, 2 runs (102 atoms): 57 to 144 s each on 16 vCPUs (AMD EPYC, Intel Xeon).", "rev-vdW-DF2 single point on a slab in our DFT code, with a search for lower electronic states (107 atoms): 312 s on 32 vCPUs (AMD EPYC).", "r²SCAN+rVV10 single point on a slab in our DFT code, with a search for lower electronic states (107 atoms): 854 s on 32 vCPUs (AMD EPYC).", "optB88-vdW single point on a slab in our DFT code, with a search for lower electronic states (107 atoms): 711 s on 32 vCPUs (Intel Xeon).", "RPBE single point on a slab in our DFT code, with a search for lower electronic states (107 atoms): 511 s on 32 vCPUs (Intel Xeon).", "rev-vdW-DF2 force constants of an adsorbate by finite differences in our DFT code (107 atoms): 574 s on 16 vCPUs (AMD EPYC)."]}